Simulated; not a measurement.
{"material": "amorphous Ge₃₉Se₆₁", "family": "selector and phase-change alloys", "design": {"base": "Se", "second": "Ge", "second_percent": 39, "third": null, "third_percent": 0, "fourth": null, "fourth_percent": 0}, "nominal_atomic_percent": {"Ge": 39.0, "Se": 61.0}, "method": "One cell of this glass, which learned potentials quenched from the melt and DFT then relaxed. One cell's values scatter about the glass's. The melts were cooled under a load, which was chosen to bring six trial glasses near their measured densities. So fast a quench leaves more disorder than a real glass has, and the composition may really crystallise or unmix. VASP then calculated the cells in r²SCAN+rVV10 at one k-point, without spin. A cell counts as relaxed if no force is over 0.15 eV/Å. A learned potential proposes how the ions follow a strain or a field, and directions in which it slides are pinned. That can leave one cell's modulus a fifth too high. The moduli are Voigt's averages, an upper bound. Neighbours are counted within 0.4 Å of the sum of their covalent radii but not across four-membered rings, and their means are over the atoms. The mean bond length averages each kind of bond's median. The formation energy is from the elements' crystals and molecules, whose runs had their own cutoff and k-meshes, with no correction. The electrons' responses are plain r²SCAN's. The spectrum is of independent electrons on a finer mesh, with the empty bands raised by HSE06's shift. Tauc's line is fitted where α is 100,000 to 400,000 per cm. The index is at 1550 nm, from that spectrum alone. The index leaves out the defects' absorption, below the Tauc gap or under 0.25 eV in r²SCAN. A nearly gapless cell's index can be a fifth from the others'.", "check_against_measurements": {"summary": "Against measurements on chalcogenide films and glasses, this method's mean error, and its root-mean-square error in a change, were: density 3% low and 4% (32 cases, and 1 with no value); Young's modulus 14% low and 20% (32 cases); index 7% high and 11% (18 cases); dielectric constant κ 4% high and 24% (8 cases, and 2 with no value); Tauc gap 22% low and 29% (27 cases). Over amorphous materials of all sorts, they were 1% high and 2% for 50 bond lengths, and 1% high and 13% for 53 coordination numbers. Between like materials the Tauc gap did no better than predicting no change. There were too few cases to judge dielectric constant κ. No formation energy or thermal conductivity was compared.", "properties": {"density": {"bar": "met", "least_change_taken_as_resolved": "10%"}, "Young's modulus": {"bar": "missed, with an error in a change of 20%, against a bar of 13% and 44% for predicting no change", "least_change_taken_as_resolved": "22%"}, "refractive index": {"bar": "missed, with an error in a change of 11%, against a bar of 3.5% and 22% for predicting no change", "least_change_taken_as_resolved": "13%"}, "mean bond length": {"bar": "missed, with an error in a change of 2.7% among films, against a bar of 2% and 22% for predicting no change", "least_change_taken_as_resolved": "4%"}, "mean coordination number": {"bar": "missed, with an error in a change of 13% (15% among films), against a bar of 10% and 69% for predicting no change", "least_change_taken_as_resolved": "17%"}}, "failed": {"Tauc gap, between like materials": "an error in a change of 29%, against a bar of 9% and 24% for predicting no change"}}, "atoms_in_the_cell": {"Ge": 39, "Se": 61}, "density_g_per_cm3": 4.398, "youngs_modulus_gpa": 20.129, "mean_coordination": 2.74, "mean_bond_length_angstrom": 2.399, "formation_energy_ev_per_atom": -0.189, "bulk_modulus_gpa": 15.638, "shear_modulus_gpa": 7.829, "failures": [], "structure_from_the_learned_potential": {"cubic_cell_side_angstrom": 14.156, "positions_angstrom": {"Ge": [[1.176, 8.184, 14.006], [10.184, 8.871, 4.553], [12.83, 7.718, 11.359], [4.213, 4.526, 11.238], [3.534, 9.678, 6.961], [4.446, 11.687, 4.913], [12.989, 0.096, 5.647], [1.777, 0.039, 3.547], [9.492, 11.081, 2.622], [3.442, 1.53, 10.063], [4.686, 11.419, 12.904], [1.748, 2.259, 12.669], [7.001, 6.358, 12.821], [3.795, 12.106, 9.935], [5.533, 1.122, 4.784], [9.585, 6.537, 7.11], [10.323, 13.561, 0.364], [11.135, 12.754, 8.413], [7.843, 4.187, 4.938], [8.142, 4.174, 1.405], [0.273, 11.655, 7.017], [8.388, 2.912, 12.229], [6.055, 8.625, 10.036], [9.428, 13.813, 10.747], [10.852, 1.876, 0.549], [9.476, 1.451, 5.369], [13.617, 2.825, 3.205], [1.815, 6.682, 6.061], [13.799, 10.795, 11.446], [11.86, 9.853, 0.309], [0.002, 4.387, 13.584], [7.066, 1.618, 7.726], [3.61, 7.833, 13.148], [12.054, 6.148, 9.572], [0.636, 3.453, 9.412], [8.103, 7.891, 2.036], [12.976, 6.396, 7.227], [4.737, 13.495, 1.726], [1.34, 5.909, 2.573]], "Se": [[8.914, 6.06, 0.085], [4.249, 2.034, 12.254], [3.791, 3.492, 8.889], [11.471, 9.634, 11.823], [0.626, 8.648, 10.54], [5.276, 1.532, 2.481], [5.858, 11.116, 10.772], [4.614, 9.629, 0.24], [9.723, 6.477, 9.469], [2.119, 4.738, 0.713], [8.888, 12.26, 9.031], [7.668, 1.262, 10.697], [5.598, 10.843, 6.823], [7.567, 8.444, 11.966], [7.224, 2.444, 0.065], [7.224, 13.964, 5.724], [0.642, 4.841, 6.985], [1.109, 8.217, 2.224], [1.189, 0.955, 10.595], [1.757, 2.379, 3.706], [5.638, 3.183, 5.902], [9.076, 13.382, 2.4], [4.93, 5.978, 13.996], [0.528, 10.421, 13.843], [13.941, 12.983, 3.869], [2.231, 10.744, 8.692], [8.117, 10.051, 4.253], [11.255, 5.273, 6.027], [2.661, 12.313, 11.998], [4.544, 14.023, 8.798], [10.76, 3.03, 12.594], [12.319, 3.842, 9.77], [14.111, 8.182, 5.996], [11.625, 10.473, 3.512], [7.232, 4.694, 11.102], [12.394, 2.337, 5.209], [3.452, 13.893, 5.393], [12.579, 10.917, 8.498], [10.839, 13.275, 6.057], [3.015, 5.762, 4.236], [10.068, 3.197, 2.387], [7.402, 6.184, 6.35], [5.739, 11.75, 2.974], [9.105, 12.561, 12.711], [5.952, 13.181, 13.892], [13.298, 6.861, 13.604], [9.126, 9.915, 0.619], [2.642, 10.165, 4.813], [6.578, 4.988, 2.903], [10.08, 6.976, 3.203], [11.6, 0.283, 10.025], [0.212, 14.133, 7.508], [1.498, 4.684, 11.505], [2.399, 13.241, 1.473], [10.436, 8.762, 6.88], [9.313, 2.482, 7.526], [13.164, 1.595, 1.215], [3.674, 7.38, 7.405], [12.332, 12.363, 0.397], [3.887, 7.762, 10.801], [13.288, 5.161, 3.057]]}}, "structure_relaxed_by_dft": {"cubic_cell_side_angstrom": 14.241, "positions_angstrom": {"Ge": [[1.328, 8.251, 13.999], [10.213, 8.818, 4.61], [12.976, 7.828, 11.299], [4.272, 4.468, 11.276], [3.177, 9.882, 6.96], [4.341, 11.764, 4.911], [12.997, 0.127, 5.668], [1.716, 0.106, 3.543], [9.717, 11.044, 2.598], [3.561, 1.37, 10.117], [4.916, 11.528, 13.0], [1.754, 2.292, 12.692], [7.087, 6.272, 12.956], [4.257, 11.711, 9.814], [5.343, 1.145, 4.897], [9.564, 6.426, 7.195], [10.601, 13.653, 0.401], [11.186, 12.786, 8.44], [7.566, 4.003, 5.058], [8.218, 4.061, 1.469], [0.005, 11.634, 6.854], [8.429, 2.79, 12.36], [6.394, 8.948, 10.324], [9.532, 13.82, 10.873], [10.996, 1.88, 0.609], [9.168, 1.769, 5.386], [13.717, 2.915, 3.231], [1.691, 6.757, 6.104], [13.964, 10.919, 11.066], [12.445, 10.098, 0.158], [0.003, 4.494, 13.514], [6.959, 1.807, 7.93], [3.803, 8.013, 13.238], [12.089, 6.17, 9.654], [0.694, 3.384, 9.464], [8.116, 8.052, 2.036], [12.964, 6.386, 7.29], [4.732, 13.626, 1.789], [1.24, 6.021, 2.542]], "Se": [[8.963, 5.928, 0.163], [4.273, 2.073, 12.34], [3.839, 3.426, 9.004], [11.7, 9.79, 11.839], [0.625, 8.692, 10.287], [5.264, 1.571, 2.578], [6.526, 11.327, 11.256], [4.722, 9.764, 0.338], [9.734, 6.367, 9.568], [2.079, 4.884, 0.667], [8.962, 12.28, 9.141], [7.705, 1.141, 10.825], [5.376, 10.88, 6.835], [7.801, 8.35, 12.259], [7.326, 2.301, 0.142], [7.135, 0.01, 5.899], [0.603, 4.875, 7.097], [1.013, 8.326, 2.118], [1.268, 0.887, 10.691], [1.779, 2.463, 3.669], [5.338, 3.246, 5.977], [9.422, 13.379, 2.471], [4.97, 6.057, 14.096], [0.688, 10.498, 13.666], [13.932, 13.198, 3.787], [1.89, 11.166, 8.445], [8.197, 10.07, 4.186], [11.253, 5.21, 6.108], [3.007, 12.294, 11.889], [4.683, 14.007, 8.873], [10.801, 2.948, 12.687], [12.487, 3.87, 9.916], [14.013, 8.172, 5.979], [11.762, 10.387, 3.681], [7.246, 4.563, 11.242], [12.439, 2.363, 5.158], [3.334, 13.989, 5.463], [12.546, 10.88, 8.584], [10.88, 13.361, 6.131], [2.899, 5.9, 4.247], [10.168, 3.162, 2.465], [7.365, 6.029, 6.456], [5.786, 11.958, 3.101], [9.23, 12.694, 12.936], [6.011, 13.349, 14.102], [13.478, 6.985, 13.549], [9.255, 9.898, 0.621], [2.489, 10.315, 4.699], [6.578, 4.813, 2.951], [10.038, 6.946, 3.239], [11.673, 0.232, 10.065], [0.113, 14.131, 7.529], [1.556, 4.735, 11.486], [2.402, 13.308, 1.525], [10.326, 8.684, 6.958], [9.267, 2.534, 7.68], [13.343, 1.772, 1.174], [3.422, 7.587, 7.502], [12.698, 12.628, 0.234], [4.089, 8.185, 10.927], [13.313, 5.25, 3.128]]}}, "run_times": ["melt and quench on a learned NEP in LAMMPS, and an anneal on PET-MAD-S 1.6, 6 runs (100 atoms): 710 to 750 s each on 4 vCPUs (Intel Xeon).", "r²SCAN+rVV10 relaxation in VASP, 6 runs (100 atoms): 349 to 3,459 s each on 16 vCPUs (AMD EPYC, Intel Xeon).", "r²SCAN response to a field in VASP, 4 runs (100 atoms): 1,932 to 2,663 s each on 16 vCPUs (AMD EPYC).", "r²SCAN+rVV10 force constants in VASP, 4 runs (100 atoms): 472 to 861 s each on 16 vCPUs (AMD EPYC, Intel Xeon).", "r²SCAN+rVV10 elastic constants in VASP, 6 runs (100 atoms): 705 to 1,176 s each on 16 vCPUs (AMD EPYC, Intel Xeon).", "HSE06 levels in VASP, 4 runs (100 atoms): 139 to 193 s each on 16 vCPUs (AMD EPYC, Intel Xeon).", "r²SCAN optical spectrum in VASP, 4 runs (100 atoms): 333 to 849 s each on 16 vCPUs (AMD EPYC, Intel Xeon)."]}